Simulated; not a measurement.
{"property": "hyperfine couplings of a paramagnetic defect, as ESR and ENDOR would see them", "host": "cubic BN", "formula": "BN", "defect": "N on a site of B", "symbol": "N_B", "charge": -1, "spin_S": "1/2", "method": "Every coupling is calculated by DFT, and not measured, in the plane-wave PAW program VASP 6.6.1 (a patched build), with the tensors as in Szász, Hornos, Marsman and Gali (Phys. Rev. B 88, 075202). Each is under its method's name: the screened hybrid HSE06; DD-PBE0, an unscreened hybrid with a share of 1/ε∞ = 0.224 of exact exchange (with ε∞ from r²SCAN in our DFT code); the meta-GGA r²SCAN; or the GGA PBEsol. With less exact exchange a trapped carrier tends to spread further. The cell has 216 sites, on r²SCAN's lattice from our DFT code, with the Γ point alone, a cutoff of 400 eV and the PAW files B and N. The starting structure and the spin came from an earlier search over sites, shapes and spins, in r²SCAN and HSE06 in our DFT code. HSE06 relaxed it at that spin, aiming at forces under 0.05 eV/Å. Each method was then made self-consistent at that one structure and spin, from HSE06's orbitals. The contact term includes VASP's perturbative term for the core's polarisation at B and N, which VASP finds with a GGA's potential in every method. The calculation is scalar-relativistic, with no spin–orbit coupling, and so has no g shift and no orbital term. It has no vibrations either. Nuclear spins, moments and abundances are from EasySpin's table, after Stone (IAEA INDC(NDS)-0658 and 0650).", "lab_check": "For nuclei other than transition-metal guests' own, the method passed its check against 73 measured couplings of 45 centres: HSE06's median error in a coupling's size was 7%, with 65 within 30%. DD-PBE0's was 7%, r²SCAN's 10% and PBEsol's 19%. HSE06's median error in 16 measured quadrupole couplings' sizes was 8%, and 58 of 71 centres had the point group of their source's model. Signs weren't checked, and many of the measured values were read from abstracts or from others' tables. Another 8 measured centres have no finished calculation.", "known_error": "In tests in HSE06 on a few centres, the largest coupling of the atom with the most spin changed by up to 7% in a cell twice as large (5 centres, in SiC, AlN, Si₃N₄ and HfO₂), by up to 3% with a higher cutoff and finer grids (9 centres), and by under 1% when relaxed further (10). In the first two of those tests, weaker couplings changed by up to 11% and 6%. All of those were at the Γ point. For five more centres in smaller cells of InGaZnO₄, In₂O₃ and ZnO, three of them at a mean-value point, the higher cutoff and finer grids changed none by over 4%. In narrower gaps the spin reaches further, and the errors are larger: for Se⁺ in Si, in PBEsol, 512 sites on a mesh changed the nearest Si's coupling by about 20%, and a weaker one by over a factor of two. Each PAW file was tested on a few small radicals or free ions, against all-electron X2C in PySCF in the same functional, with the coupling's operator by our own code. Each isotope below has VASP's error in a for the worst test with s-like spin, and for the worst with pure p or d spin, whose a comes from polarisation alone, where there was such a test. Those errors are percentages of the all-electron HSE06 value, and a positive one lies on the side away from zero. With p or d spin, much of r²SCAN's and PBEsol's difference from HSE06 in a is this error in the core's treatment, so b and the atoms' spins compare the functionals more fairly. The field gradients weren't tested in that way. Quadrupole couplings of B, Zn, Ga, Ge and In may be somewhat off. Searching 47 defects again, with three times the random moves, found a state that was over 0.1 eV lower at 5 of their 154 stable charges (3%), all in oxides.", "definitions": "Couplings are for H = S·A·I, with the state's whole spin S, and include the sign of the isotope's magnetic moment. The isotropic part a is the contact term. The axial part b is half of the dipolar principal value of largest size, so an axial tensor has a + 2b along its axis and a − b across it. At g = 2, 28.0 MHz splits a line by 1 mT. Vzz is the electric field gradient's principal value of largest size, and η is |Vxx − Vyy|/|Vzz|. In the methods other than HSE06, b and Vzz are from the principal values whose axes lie nearest to HSE06's. An atom's spin is the net spin, in electrons, of all the space that is nearer to it than to any other atom, so a vacancy's is shared among its neighbours. The parts by angular momentum are those within its PAW sphere, which misses much of a diffuse orbital and can take in some of a neighbour's. Places are in Å from the defect's middle. They and the axes are in the Cartesian frame of the primitive cell below. A small v is a vacancy.", "structure_in_HSE06": {"in_words": "One N lies 0.65 Å from a 4-fold site of B, with 2 N at 1.43 Å.", "atoms_as_element_x_y_z_spin": ["N 0.00 0.00 0.00 0.40", "N -0.52 1.20 -0.59 0.04", "N -0.52 -0.59 1.20 0.04", "N 1.58 -0.74 -0.74 0.41", "B -1.35 0.28 -1.52 0.00", "B -1.35 -1.53 0.28 0.00"]}, "spin_on_all_atoms_by_element": {"HSE06": {"B": 0.03, "N": 0.97}, "DD-PBE0": {"B": 0.03, "N": 0.97}, "r²SCAN": {"B": 0.03, "N": 0.97}, "PBEsol": {"B": 0.06, "N": 0.94}}, "isotopes": {"¹⁴N": {"I": "1", "γ/2π_MHz/T": 3.078, "Q_barn": 0.02044, "natural_abundance_percent": 99.632, "tests_on_radicals": {"with s-like spin": {"all_electron_a_in_HSE06_MHz": 127, "VASP's_error_percent": {"HSE06": 2, "r²SCAN": 13, "PBEsol": 5}}, "with pure p spin": {"all_electron_a_in_HSE06_MHz": 26.2, "VASP's_error_percent": {"HSE06": 6, "r²SCAN": 67, "PBEsol": 22}}, "VASP's_error_in_b_in_HSE06_percent": 3}}, "¹¹B": {"I": "3/2", "γ/2π_MHz/T": 13.663, "Q_barn": 0.04059, "natural_abundance_percent": 80.1, "tests_on_radicals": {"with s-like spin": {"all_electron_a_in_HSE06_MHz": 375, "VASP's_error_percent": {"HSE06": 1, "r²SCAN": 2, "PBEsol": 4}}, "with pure p spin": {"all_electron_a_in_HSE06_MHz": -22.0, "VASP's_error_percent": {"HSE06": 99, "r²SCAN": -81, "PBEsol": 5}}, "VASP's_error_in_b_in_HSE06_percent": 2}}}, "about_the_shells": "No symmetry was imposed on the runs. The approximate point group has those of the crystal's operations that keep the nearby atoms within 0.07 Å (0.2 Å in a flexible network, if its bonds match), and the main spins and their couplings within 15%, in HSE06 or on a mesh if one was run. Spins and tensors are averaged over it, since the supercell and its k-point often have less symmetry than the defect. Where they split like nuclei by more than that, the group found is too low. A shell is the nuclei of one element that lie about as far from the defect's middle and whose principal values match within about 5% of the largest, by symmetry or by chance. Its values are their mean, and its place, neighbours and axis are those of one of them. Only the defect's own atoms, those with the most spin and the most strongly coupled are given, and none that lies nearly as close to the defect's image in the next cell. The values are for one frozen structure, whose spin can be gathered on fewer atoms than ESR finds. A real centre that hops or tunnels between like distortions shows their average, and one on another of the host's sites may differ.", "approximate_point_group": "Cs", "shells": [{"nucleus": "¹⁴N", "count": 1, "role": "the defect's own", "place_Å": "0.00 0.00 0.00", "from_the_nearest_atom_with_the_most_spin_Å": 1.9, "neighbours": "2 N at 1.43 Å", "spin_on_each_atom": {"HSE06": 0.405, "DD-PBE0": 0.404, "r²SCAN": 0.406, "PBEsol": 0.393}, "spin_in_its_sphere_in_HSE06": {"s": 0.093, "p": 0.259}, "isotropic_a_MHz": {"HSE06": 294, "DD-PBE0": 293, "r²SCAN": 297, "PBEsol": 280}, "core's_part_of_a_in_HSE06_MHz": -14.4, "axial_b_MHz": {"HSE06": 18.6, "DD-PBE0": 18.6, "r²SCAN": 19.0, "PBEsol": 17.6}, "principal_values_in_HSE06_MHz": [331, 278, 272], "axis_of_b_in_HSE06": "1.00 0.06 0.06", "quadrupole_coupling_eQVzz/h_MHz": {"HSE06": -8.73, "DD-PBE0": -8.7, "r²SCAN": -8.65, "PBEsol": -7.83}, "η_in_HSE06": 0.51}, {"nucleus": "¹⁴N", "count": 1, "role": "the one with the most spin in HSE06", "place_Å": "1.58 -0.74 -0.74", "neighbours": "3 B at 1.48 to 1.51 Å", "spin_on_each_atom": {"HSE06": 0.405, "DD-PBE0": 0.403, "r²SCAN": 0.393, "PBEsol": 0.365}, "spin_in_its_sphere_in_HSE06": {"s": 0.028, "p": 0.299}, "isotropic_a_MHz": {"HSE06": 70.9, "DD-PBE0": 69.3, "r²SCAN": 73.5, "PBEsol": 54.3}, "core's_part_of_a_in_HSE06_MHz": -23.3, "axial_b_MHz": {"HSE06": 23.8, "DD-PBE0": 23.7, "r²SCAN": 23.4, "PBEsol": 21.1}, "principal_values_in_HSE06_MHz": [119, 47.2, 46.9], "axis_of_b_in_HSE06": "0.65 -0.53 -0.53", "quadrupole_coupling_eQVzz/h_MHz": {"HSE06": -0.52, "DD-PBE0": -0.53, "r²SCAN": -0.54, "PBEsol": -0.49}, "η_in_HSE06": 0.47}, {"nucleus": "¹¹B", "count": 2, "place_Å": "2.33 -1.51 0.27", "from_the_nearest_atom_with_the_most_spin_Å": 1.48, "neighbours": "4 N at 1.48 to 1.58 Å", "spin_on_each_atom": {"HSE06": 0.002, "DD-PBE0": 0.002, "r²SCAN": 0.0, "PBEsol": 0.006}, "spin_in_its_sphere_in_HSE06": {"s": -0.003, "p": -0.007}, "isotropic_a_MHz": {"HSE06": -13.6, "DD-PBE0": -13.3, "r²SCAN": -15.3, "PBEsol": -9.81}, "core's_part_of_a_in_HSE06_MHz": 1.12, "axial_b_MHz": {"HSE06": 2.12, "DD-PBE0": 2.11, "r²SCAN": 1.98, "PBEsol": 1.97}, "principal_values_in_HSE06_MHz": [-16.8, -14.7, -9.41], "axis_of_b_in_HSE06": "0.51 -0.54 0.67", "quadrupole_coupling_eQVzz/h_MHz": {"HSE06": -0.8, "DD-PBE0": -0.8, "r²SCAN": -0.82, "PBEsol": -0.75}, "η_in_HSE06": 0.23}, {"nucleus": "¹⁴N", "count": 2, "place_Å": "-0.52 -0.59 1.20", "from_the_nearest_atom_with_the_most_spin_Å": 2.87, "neighbours": "1 N at 1.43 Å and 3 B at 1.54 to 1.61 Å", "spin_on_each_atom": {"HSE06": 0.04, "DD-PBE0": 0.04, "r²SCAN": 0.042, "PBEsol": 0.041}, "spin_in_its_sphere_in_HSE06": {"s": 0.002, "p": 0.025}, "isotropic_a_MHz": {"HSE06": 4.63, "DD-PBE0": 4.59, "r²SCAN": 6.46, "PBEsol": 3.81}, "core's_part_of_a_in_HSE06_MHz": -2.17, "axial_b_MHz": {"HSE06": 2.98, "DD-PBE0": 2.97, "r²SCAN": 3.14, "PBEsol": 2.8}, "principal_values_in_HSE06_MHz": [10.6, 1.83, 1.48], "axis_of_b_in_HSE06": "0.77 0.44 -0.47", "quadrupole_coupling_eQVzz/h_MHz": {"HSE06": 3.76, "DD-PBE0": 3.76, "r²SCAN": 3.8, "PBEsol": 3.62}, "η_in_HSE06": 0.11}, {"nucleus": "¹⁴N", "count": 2, "place_Å": "3.24 -2.45 -0.61", "from_the_nearest_atom_with_the_most_spin_Å": 2.38, "neighbours": "4 B at 1.54 to 1.57 Å", "spin_on_each_atom": {"HSE06": 0.019, "DD-PBE0": 0.019, "r²SCAN": 0.019, "PBEsol": 0.019}, "spin_in_its_sphere_in_HSE06": {"s": 0.003, "p": 0.012}, "isotropic_a_MHz": {"HSE06": 8.26, "DD-PBE0": 8.28, "r²SCAN": 8.56, "PBEsol": 8.39}, "core's_part_of_a_in_HSE06_MHz": -0.81, "axial_b_MHz": {"HSE06": 1.11, "DD-PBE0": 1.11, "r²SCAN": 1.12, "PBEsol": 1.1}, "principal_values_in_HSE06_MHz": [10.5, 7.17, 7.15], "axis_of_b_in_HSE06": "-0.66 0.71 0.24", "quadrupole_coupling_eQVzz/h_MHz": {"HSE06": -0.39, "DD-PBE0": -0.39, "r²SCAN": -0.39, "PBEsol": -0.35}, "η_in_HSE06": 0.04}, {"nucleus": "¹¹B", "count": 1, "place_Å": "0.52 -1.51 -1.51", "from_the_nearest_atom_with_the_most_spin_Å": 1.51, "neighbours": "4 N at 1.51 to 1.59 Å", "spin_on_each_atom": {"HSE06": -0.004, "DD-PBE0": -0.004, "r²SCAN": -0.005, "PBEsol": -0.002}, "spin_in_its_sphere_in_HSE06": {"s": -0.001, "p": -0.006}, "isotropic_a_MHz": {"HSE06": -5.75, "DD-PBE0": -5.48, "r²SCAN": -7.29, "PBEsol": -3.03}, "core's_part_of_a_in_HSE06_MHz": 1.07, "axial_b_MHz": {"HSE06": 2.23, "DD-PBE0": 2.22, "r²SCAN": 2.16, "PBEsol": 2.08}, "principal_values_in_HSE06_MHz": [-8.83, -7.11, -1.29], "axis_of_b_in_HSE06": "0.35 0.66 0.66", "quadrupole_coupling_eQVzz/h_MHz": {"HSE06": -0.83, "DD-PBE0": -0.83, "r²SCAN": -0.86, "PBEsol": -0.78}, "η_in_HSE06": 0.14}, {"nucleus": "¹¹B", "count": 2, "place_Å": "0.50 2.08 -1.47", "from_the_nearest_atom_with_the_most_spin_Å": 3.11, "neighbours": "4 N at 1.55 to 1.61 Å", "spin_on_each_atom": {"HSE06": 0.003, "DD-PBE0": 0.003, "r²SCAN": 0.004, "PBEsol": 0.005}, "spin_in_its_sphere_in_HSE06": {"s": 0.001, "p": 0.002}, "isotropic_a_MHz": {"HSE06": 4.02, "DD-PBE0": 4.15, "r²SCAN": 4.64, "PBEsol": 5.49}, "core's_part_of_a_in_HSE06_MHz": -0.29, "axial_b_MHz": {"HSE06": 1.35, "DD-PBE0": 1.36, "r²SCAN": 1.43, "PBEsol": 1.4}, "principal_values_in_HSE06_MHz": [6.72, 2.79, 2.55], "axis_of_b_in_HSE06": "0.11 0.82 -0.57", "quadrupole_coupling_eQVzz/h_MHz": {"HSE06": 0.51, "DD-PBE0": 0.51, "r²SCAN": 0.53, "PBEsol": 0.51}, "η_in_HSE06": 0.8}, {"nucleus": "¹¹B", "count": 2, "place_Å": "-1.34 0.33 2.12", "from_the_nearest_atom_with_the_most_spin_Å": 4.23, "neighbours": "4 N at 1.54 to 1.56 Å", "spin_on_each_atom": {"HSE06": 0.004, "DD-PBE0": 0.004, "r²SCAN": 0.004, "PBEsol": 0.004}, "spin_in_its_sphere_in_HSE06": {"s": 0.001, "p": 0.001}, "isotropic_a_MHz": {"HSE06": 3.17, "DD-PBE0": 3.17, "r²SCAN": 2.78, "PBEsol": 2.94}, "core's_part_of_a_in_HSE06_MHz": -0.13, "axial_b_MHz": {"HSE06": 0.96, "DD-PBE0": 0.96, "r²SCAN": 0.93, "PBEsol": 0.9}, "principal_values_in_HSE06_MHz": [5.09, 2.52, 1.88], "axis_of_b_in_HSE06": "-0.48 0.45 0.76", "quadrupole_coupling_eQVzz/h_MHz": {"HSE06": 0.16, "DD-PBE0": 0.16, "r²SCAN": 0.17, "PBEsol": 0.17}}], "agreement_between_methods": {"about": "Each is against HSE06. The overlap is 1 − Σ|s − s′|/Σ(|s| + |s′|) over all atoms, and is 1 where their spins are the same. The counts and the mean are over the shells above that have a principal value of 5 MHz or more in HSE06, and the mean is of the changes' sizes, in the principal value whose axis lies nearest to that of HSE06's largest. DD-PBE0 has nearly HSE06's share of exact exchange in this host, so their agreement is little test.", "DD-PBE0": {"overlap_of_the_atoms'_spins": 1.0, "shells_with_the_same_sign_of_a": "8 of 8", "same_strongest_shell": true, "mean_change_in_the_largest_principal_value_percent": 1}, "r²SCAN": {"overlap_of_the_atoms'_spins": 0.98, "shells_with_the_same_sign_of_a": "8 of 8", "same_strongest_shell": true, "mean_change_in_the_largest_principal_value_percent": 9}, "PBEsol": {"overlap_of_the_atoms'_spins": 0.95, "shells_with_the_same_sign_of_a": "8 of 8", "same_strongest_shell": true, "mean_change_in_the_largest_principal_value_percent": 15}}, "host_crystal": {"space_group": "F-43m", "primitive_cell_Å": ["1.8049 -1.8049 0.0000", "-1.8049 0.0000 -1.8049", "1.8049 1.8049 0.0000"], "supercell_matrix": [[-3, 0, 3], [-3, 0, -3], [-3, -6, -3]], "nearest_image_Å": 10.8}, "run_times": ["a rough start in PBEsol or PBEsol+U, an HSE06 relaxation, and the couplings in HSE06 and then in the three other methods, in VASP (216 atoms): 1,492 s on 16 vCPUs (AMD EPYC)."]}